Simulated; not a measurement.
{"formula": "CdCr2S4", "space_group": "Fd-3m", "property": "relaxed structure and ground state", "method": {"name": "BLYP", "program": "dft", "in_general": "The crystal is relaxed with density functional theory in a plane-wave PAW code, using BLYP, a GGA functional, with spin. DFT starts from a learned potential's guess (PET-MAD or PET-OMat) where that lies near the starting structure, and from the starting structure too where the guess goes far. A few collinear magnetic orders are tried wherever a moment survives, and the relaxation keeps the starting symmetry unless such an order lowers it. All this is at 0 K, for perfectly ordered crystals, without zero-point energy, spin–orbit coupling, a Hubbard U or long-range dispersion forces."}, "structure": {"origin_choice": 2, "cell": {"a": 10.503}, "sites": [["Cd", "8a", 0.125, 0.125, 0.125], ["Cr", "16d", 0.5, 0.5, 0.5], ["S", "32e", 0.266, 0.266, 0.266]], "relaxed_in": "BLYP", "starting_structure": "a measured one from the Crystallography Open Database", "before_relaxation": {"space_group": "Fd-3m", "origin_choice": 2, "cell": {"a": 10.217}, "sites": [["Cd", "8a", 0.125, 0.125, 0.125], ["Cr", "16d", 0.5, 0.5, 0.5], ["S", "32e", 0.2643, 0.2643, 0.2643]]}}, "values": {"volume_Å3_per_atom": 20.69, "density_g_per_cm3": 3.95, "formation_energy_eV_per_atom": -0.761, "band_gap_eV": 0.61, "least_direct_gap_eV": 0.91, "magnetic_order": "ferromagnetic", "net_spin_moment_μB_per_formula_unit": 6.0, "largest_atomic_spin_moment_μB": 2.77}, "measured": ["Measured at an unlisted temperature: a = 10.217 Å (Physik (Berlin) 180, 244, 1992; COD 1541138). The relaxed volume is 8.6% larger. In the measured cell, the relaxed fractional coordinates put every atom within 0.03 Å of its measured place."], "notes_on_the_results": {"notes": ["Relaxed CdCr₂S₄: space group Fd-3m, 14 atoms in the primitive cell, 20.69 Å³ per atom, 3.95 g/cm³", "Neighbours: Cd has 4 S at 2.57 Å [CdS₄ tetrahedron]. Cr has 6 S at 2.47 Å [CrS₆ octahedron, angles 82 to 98°]. S has 3 Cr at 2.47 Å and 1 Cd at 2.57 Å. The shortest Cr–Cr distance is 3.71 Å.", "Formation energy: −0.761 eV per atom, from hcp Cd (space group P6_3/mmc), antiferromagnetic bcc Cr (space group Im-3m) and orthorhombic S₈ (space group Fddd).", "Magnetism: ferromagnetic, with a net moment of 6.00 μB per formula unit (μ₀M = 0.483 T). The moments within atomic spheres, whose radii are about 0.4 of each atom's shortest bond and so grow with it, are Cr 2.77, S −0.05 μB.", "This is the lowest state found from six collinear starts. On the structure relaxed from parallel spins, rougher runs with fewer k-points give the states these energies in meV per Cr, by the share of Cr–Cr pairs that are opposed: parallel, 0; 1/4 at 3.71 Å and half at 6.43 Å, +7.2; 1/3 at 3.71 Å and 2/3 at 6.43 Å, +8.8; 2/3 at 3.71 Å and 1/3 at 6.43 Å, +28. With each relaxed and with the full k-points, the best other state lies 6.6 meV per Cr higher. The gap depends on that small lead: on the k-points of the final runs in BLYP, the opposed order at +6.6 meV per Cr has a gap about 0.6 eV wider than this one's. The list leaves out further states, from +36 up.", "Band gap (BLYP): 0.61 eV, from the top of the valence bands at a point near k = (0.59, 0.59, 0) in the majority spin to the bottom of the conduction bands at Γ in the other. The least direct gap within one spin is 0.91 eV, at Γ. Here k is in the reciprocal axes of the conventional cell."]}, "run_times": {"this_calculation": ["BLYP single point, 9 runs: from 7 s (14 atoms, 4×4×4 k-mesh, light settings) to 49 s (28 atoms, 32 k-points, spin-polarised, light settings) on 4 vCPUs, summing to 4.0 min.", "BLYP single point (28 atoms, 64 k-points, spin-polarised): 36 s on 16 vCPUs (AMD EPYC).", "BLYP relaxation (14 atoms, 4×4×4 k-mesh, spin-polarised, 5 steps): 48 s on 4 vCPUs (AMD EPYC).", "BLYP relaxation (28 atoms, 25 k-points, spin-polarised, 4 steps): 72 s on 16 vCPUs (AMD EPYC).", "BLYP single point with band energies, 3 runs (14 atoms, 128 k-points, spin-polarised): from 16 s (bands at 12 k-points) to 41 s (bands at 32 k-points) on 4 vCPUs (AMD EPYC), summing to 84 s.", "Together these used 53 vCPU-minutes."]}}